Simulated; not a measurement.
{"formula": "CsThSe2F", "space_group": "P2_1/m", "property": "Bader charges", "method": {"name": "r²SCAN+rVV10, with Bader's analysis of the density", "program": "our DFT code", "known_error": "In our tests on over 100 crystals, our DFT code's and VASP's mean charges of an element differed by 0.01 e in the median, and by about 0.3 e at most, in perchlorates, where our DFT code's match a calculation with all the electrons."}, "notes": ["A Bader charge is not an oxidation state: in a salt it's usually smaller, and in an alloy it also counts how the atoms share the space.", "Our own script averages the atoms' charges, and gives any maximum of the density on a bond between two like atoms of a non-metal or metalloid to those atoms.", "The values leave out spin–orbit coupling.", "The remaining notes are on the crystal's structure and ground state.", "The gap in r²SCAN+rVV10 is typically 20 to 30% too narrow, by our tests."], "structure": {"cell": {"a": 8.247, "b": 4.358, "c": 9.701, "beta": 107.55}, "sites": [["Cs", "2e", 0.2051, 0.25, 0.306], ["Th", "2e", 0.3155, 0.25, 0.8222], ["Se", "2e", 0.6772, 0.25, 0.3692], ["Se", "2e", 0.6879, 0.25, 0.9686], ["F", "2e", 0.0417, 0.25, 0.7675]], "relaxed_in": "r²SCAN+rVV10", "starting_structure": "a calculated one from the Alexandria database"}, "values": {"mean_charges_e": {"Cs": 0.85, "Th": 2.4, "Se": -1.23, "F": -0.79}, "mean_basin_volumes_Å3": {"Cs": 38.7, "Th": 21.8, "Se": 42.6, "F": 17.9}}, "ground_state": {"method": "r²SCAN+rVV10", "program": "our DFT code", "energy_above_hull_meV_per_atom": 27, "magnetic_order": "none"}, "run_times": {"this_property": ["Our DFT code, r²SCAN+rVV10 single point with Bader charges (10 atoms, 120 k-points): 8 s on 16 vCPUs (AMD EPYC)."]}}